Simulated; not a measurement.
{"property": "binding energies and charge levels of a defect pair", "host": "wurtzite GaN", "formula": "GaN", "space_group": "P6_3mc", "defect": "Al on a site of Ga next to Li on a site of Ga", "symbol": "Al_Ga–Li_Ga", "method": "The defects' values and the gaps are calculated by DFT, and not measured. The main ones are the hybrid HSE06's, with r²SCAN's beside them where those were obtained. The program is the DFT code, a plane-wave PAW code, at 420 eV, with one mean-value k-point in each supercell. In every functional the cell is held at r²SCAN's lattice, and the host's sites and the distances between them are r²SCAN's. At each charge r²SCAN relaxed many starts in the small cell (sites, bonds made or broken, spins and random moves), and the best of those in the main cell. HSE06 then relaxed the best few at the charges that might be stable, with further starts where a carrier might settle on one atom. Charged cells have Kumagai and Oba's correction (Phys. Rev. B 89, 195205), by our own code, with the static permittivity. Band edges are the perfect crystal's in the same functional, a hybrid's from a coarse mesh plus r²SCAN's change to a fine one, and they aren't shifted to the measured gap. As a check of the size, r²SCAN's lowest structures were relaxed again in the large cell. There is no spin–orbit coupling, dispersion term or vibrational energy. Each run's spin is collinear and fixed. Open shells with no net spin were tried only on dangling bonds in a covalent crystal, or where some moments had turned over by themselves. Holes on separate anions were mostly tried only with parallel spins, so their net spin is undecided.", "known_error": "Against 60 measured levels of pairs, most of them in Si and none a deep one in an oxide, this method's HSE06 missed by 0.09 eV on average and by at most 0.42, so close levels or spins may be in the wrong order, and 14 of the 60 came out metastable or at or beyond a band's edge. Against 18 measured binding energies HSE06 missed by 0.21 eV on average and by at most 0.74, nearly always binding too strongly. Other functionals' values weren't checked against measurements. Levels in wide-gap oxides and nitrides are probably less sure, since they move with the share of exact exchange. The large cell moved about 95% of r²SCAN's levels and bindings by 0.09 eV or less, though it tends to move a layered host's further. Searching 61 defects again, with three times the random moves, found a lower state in HSE06 for 5 of them, by 0.2 to 0.5 eV, and at 7 of 183 stable charges.", "definitions": "The two parts are nearest neighbours of their kinds of site, and an interstitial lies beside its partner or on an atom beside it. A binding energy is the separate parts' energy less the pair's, so it's positive where they attract. At a fixed charge the parts share it in the cheapest way that their counted states allow, which may leave a hole (h⁺) or an electron (e⁻) to the crystal. At a given Fermi level each has its own stable charge, and electrons come and go at that level. A neutral defect is the lowest of its neutral state and its charged ones with their carriers given to the crystal, at the band's edge or self-trapped. Each charge has the lowest sites, shape and spin that were found for it, so a level may join states on unlike sites. Levels are thermodynamic. Stable charges, structures and unlabelled values are HSE06's. A level at or just beyond an edge is of a localised state, and may lie inside the real gap, above all where HSE06's is too narrow. Another functional's values are for the same charges, from its own valence band, and may lie outside its own gap. They're left out where no such state was obtained in it, or its lowest isn't counted. A state isn't counted if a carrier has over 30% of its weight spread on the far half of the atoms, so shallow, hydrogen-like levels are missing, and such a donor or acceptor shows as charged across the gap. Nor is one in which the host breaks down at an extreme charge, by joining its anions with more holes than the parts bring or by further atoms leaving their sites, though most that have a milder charge's shape do count, as do most pairs with v_O at +2. Such states weren't searched in full. A state's energy is its cell's less the perfect cell's, with its electrons exchanged at the valence band's top and no reservoir for its atoms. Its nearest atoms are in Å from its middle. An atom's moment is the spin in its share of the cell, which can be a neighbour's dangling bond's. A small v is a vacancy.", "notes_with_values_in_HSE06_unless_they_name_another_method": ["Some of these results are doubtful; see the notes after them."], "band_gap_eV": {"HSE06": 3.2, "r2SCAN": 2.35}, "binding_energies": {"at_fixed_charge": [{"reaction": "Al_Ga(0) + Li_Ga(+1) → Al_Ga–Li_Ga(+1)", "binding_eV": {"HSE06": 0.03, "r2SCAN": -0.01, "r2SCAN_in_the_large_cell": 0.0}}, {"reaction": "Al_Ga(0) + Li_Ga(0) → Al_Ga–Li_Ga(0)", "binding_eV": {"HSE06": 0.04, "r2SCAN": 0.03, "r2SCAN_in_the_large_cell": 0.03}}, {"reaction": "Al_Ga(0) + Li_Ga(-1) → Al_Ga–Li_Ga(-1)", "binding_eV": {"HSE06": 0.04, "r2SCAN": 0.04, "r2SCAN_in_the_large_cell": 0.03}}, {"reaction": "Al_Ga(0) + Li_Ga(-2) → Al_Ga–Li_Ga(-2)", "binding_eV": {"HSE06": 0.05, "r2SCAN": 0.04, "r2SCAN_in_the_large_cell": 0.04}}], "by_fermi_level_in_HSE06": [{"fermi_level": "the valence band's top", "reaction": "Al_Ga(0) + Li_Ga(+1) → Al_Ga–Li_Ga(+1)", "binding_eV": {"HSE06": 0.03}}, {"fermi_level": "mid-gap", "reaction": "Al_Ga(0) + Li_Ga(-2) → Al_Ga–Li_Ga(-2)", "binding_eV": {"HSE06": 0.05}}, {"fermi_level": "the conduction band's bottom", "reaction": "Al_Ga(0) + Li_Ga(-2) → Al_Ga–Li_Ga(-2)", "binding_eV": {"HSE06": 0.05}}], "between_neutral_defects_in_HSE06": {"binding_eV": {"HSE06": 0.04}, "with_their_carriers_in_the_crystal": []}, "further_apart_in_r2SCAN": {"charge": -2, "about": "Some pairings beyond nearest neighbours, on the nearest pair's kinds of site, each relaxed once at its spin, with no search. A negative energy means that it's bound more strongly.", "pairings": [{"sites_apart_Å": 4.5, "energy_above_the_nearest_pair_eV": {"r2SCAN": 0.01}}, {"sites_apart_Å": 4.5, "energy_above_the_nearest_pair_eV": {"r2SCAN": 0.02}}]}}, "stable_charges_in_HSE06": [1, 0, -1, -2], "charge_transition_levels": [{"transition": "(+1/0)", "above_valence_band_eV": {"HSE06": 0.04, "r2SCAN": -0.18, "r2SCAN_in_the_large_cell": -0.11}, "below_conduction_band_in_HSE06_eV": 3.16}, {"transition": "(0/-1)", "above_valence_band_eV": {"HSE06": 0.6, "r2SCAN": 0.25, "r2SCAN_in_the_large_cell": 0.23}, "below_conduction_band_in_HSE06_eV": 2.6}, {"transition": "(-1/-2)", "above_valence_band_eV": {"HSE06": 1.16, "r2SCAN": 0.71, "r2SCAN_in_the_large_cell": 0.72}, "below_conduction_band_in_HSE06_eV": 2.03}], "parts_alone": {"Al_Ga": {"stable_charges_in_HSE06": [0], "charge_transition_levels": []}, "Li_Ga": {"stable_charges_in_HSE06": [1, 0, -1, -2], "charge_transition_levels": [{"transition": "(+1/0)", "above_valence_band_eV": {"HSE06": 0.05, "r2SCAN": -0.15, "r2SCAN_in_the_large_cell": -0.08}, "below_conduction_band_in_HSE06_eV": 3.15}, {"transition": "(0/-1)", "above_valence_band_eV": {"HSE06": 0.59, "r2SCAN": 0.26, "r2SCAN_in_the_large_cell": 0.24}, "below_conduction_band_in_HSE06_eV": 2.61}, {"transition": "(-1/-2)", "above_valence_band_eV": {"HSE06": 1.17, "r2SCAN": 0.72, "r2SCAN_in_the_large_cell": 0.72}, "below_conduction_band_in_HSE06_eV": 2.03}]}}, "states": [{"method": "HSE06", "charge": 2, "stable_for_fermi_levels_eV": null, "net_spin_μB": 0, "structure": "One Al lies on a 4-fold site of Ga, with 4 N at 1.85 to 1.92 Å. One Li lies on a 4-fold site of Ga, with 4 N at 1.97 to 2.16 Å. Those two atoms are 3.15 Å apart.", "energy_eV": {"HSE06": 6828.047}, "of_which_Kumagai_Oba_correction_eV": 0.057}, {"method": "HSE06", "charge": 1, "stable_for_fermi_levels_eV": [0.0, 0.04], "net_spin_μB": 3, "structure": "One Li lies on a 4-fold site of Ga, with 4 N at 1.95 to 2.22 Å. One Al lies on a 4-fold site of Ga, with 4 N at 1.86 to 1.91 Å. Those two atoms are 3.16 Å apart. Its largest moments, in μB, are 0.74 on N, 0.74 on N, 0.73 on N, 0.13 on Li and 0.12 on N.", "energy_eV": {"HSE06": 6826.848}, "of_which_Kumagai_Oba_correction_eV": 0.001, "nearest_atoms": ["Li 0.78 1.37 -0.03", "Al -0.78 -1.37 0.03", "N -0.81 0.39 -0.58", "N 0.77 -2.29 -0.58", "N -2.34 -2.29 -0.58", "N -0.79 -1.39 1.94", "N 0.81 3.42 -0.67", "N 2.57 0.36 -0.66", "N 0.81 1.37 2.19"], "next_state_found": {"method": "HSE06", "higher_by_eV": {"HSE06": 0.02}, "net_spin_μB": 1, "structure": "One Al lies on a 4-fold site of Ga, with 4 N at 1.86 to 1.91 Å. One Li lies on a 4-fold site of Ga, with 4 N at 1.92 to 2.23 Å. Those two atoms are 3.12 Å apart. Its largest moments, in μB, are 0.75 on N, -0.74 on N and 0.74 on N. With opposed moments it may be a broken-symmetry stand-in, in which case the true spin state and the gaps to other spins may differ."}}, {"method": "HSE06", "charge": 0, "stable_for_fermi_levels_eV": [0.04, 0.6], "net_spin_μB": 2, "structure": "One Al lies on a 4-fold site of Ga, with 4 N at 1.84 to 1.92 Å. One Li lies on a 4-fold site of Ga, with 4 N at 1.92 to 2.32 Å. Those two atoms are 3.17 Å apart. Its largest moments, in μB, are 0.76 on N and 0.76 on N.", "energy_eV": {"HSE06": 6826.887}, "of_which_Kumagai_Oba_correction_eV": 0, "nearest_atoms": ["Al -0.85 1.34 0.06", "Li 0.85 -1.34 -0.06", "N 0.67 0.51 -0.55", "N -0.88 3.14 -0.54", "N -2.42 0.45 -0.55", "N -0.87 1.34 1.98", "N 2.37 -2.39 -0.56", "N -1.04 -2.45 -0.63", "N 0.73 -1.43 2.25"], "next_state_found": {"method": "HSE06", "higher_by_eV": {"HSE06": 0.06}, "net_spin_μB": 2, "structure": "One Al lies on a 4-fold site of Ga, with 4 N at 1.87 to 1.90 Å. One Li lies on a 4-fold site of Ga, with 4 N at 1.91 to 2.32 Å. Those two atoms are 3.34 Å apart. Its largest moments, in μB, are 0.76 on N and 0.75 on N."}}, {"method": "HSE06", "charge": -1, "stable_for_fermi_levels_eV": [0.6, 1.16], "net_spin_μB": 1, "structure": "One Al lies on a 4-fold site of Ga, with 4 N at 1.83 to 1.92 Å. One Li lies on a 4-fold site of Ga, with 4 N at 1.96 to 2.45 Å. Those two atoms are 3.16 Å apart. Its largest moments, in μB, are 0.79 on N.", "energy_eV": {"HSE06": 6827.485}, "of_which_Kumagai_Oba_correction_eV": 0.306, "nearest_atoms": ["Al -0.79 -1.36 0.11", "Li 0.79 1.36 -0.11", "N -0.87 0.36 -0.50", "N 0.76 -2.28 -0.49", "N -2.35 -2.30 -0.48", "N -0.79 -1.40 2.03", "N 2.46 0.42 -0.51", "N 0.80 3.29 -0.51", "N 0.80 1.37 2.34"], "next_state_found": {"method": "HSE06", "higher_by_eV": {"HSE06": 0.05}, "net_spin_μB": 1, "structure": "One Al lies on a 4-fold site of Ga, with 4 N at 1.84 to 1.92 Å. One Li lies on a 4-fold site of Ga, with 4 N at 1.96 to 2.40 Å. Those two atoms are 2.99 Å apart. Its largest moments, in μB, are 0.80 on N."}}, {"method": "HSE06", "charge": -2, "stable_for_fermi_levels_eV": [1.16, 3.2], "net_spin_μB": 0, "structure": "One Al lies on a 4-fold site of Ga, with 4 N at 1.83 to 1.92 Å. One Li lies on a 4-fold site of Ga, with 4 N at 2.03 to 2.05 Å. Those two atoms are 3.15 Å apart.", "energy_eV": {"HSE06": 6828.647}, "of_which_Kumagai_Oba_correction_eV": 0.932, "nearest_atoms": ["Al -0.79 -1.36 -0.01", "Li 0.79 1.36 0.01", "N -0.88 0.35 -0.64", "N 0.76 -2.29 -0.61", "N -0.80 -1.40 1.91", "N -2.35 -2.31 -0.61", "N 2.47 0.41 -0.65", "N 0.80 3.29 -0.65", "N 0.80 1.37 2.05"]}], "search": {"charges_tried": [-4, -3, -2, -1, 0, 1, 2, 3, 4, 5, 6], "r2SCAN_relaxations_in_the_small_cell": 459, "r2SCAN_relaxations_in_the_main_cell": 37, "HSE06_relaxations": 24}, "host_crystal": {"lattice": "relaxed in r²SCAN", "primitive_cell_Å": ["3.1830 0.0000 0.0000", "-1.5915 2.7566 0.0000", "0.0000 0.0000 5.1833"], "atoms_Å": ["Ga 0.0000 1.8377 0.0001", "Ga 1.5915 0.9189 2.5917", "N 0.0000 1.8377 1.9530", "N 1.5915 0.9189 4.5447"], "static_permittivity_in_r2SCAN_xx_yy_zz": [9.6, 9.6, 10.6], "supercells": {"small": {"atoms": 72, "nearest_image_Å": 9.9}, "main": {"atoms": 156, "nearest_image_Å": 12.6, "matrix": [[3, -1, 1], [-2, -3, 2], [1, -2, -2]], "k_point": [0.23, 0.27, 0.25]}, "large": {"atoms": 312, "nearest_image_Å": 16.4}}}, "notes_on_the_results": {"notes_with_values_in_HSE06_unless_they_name_another_method": ["Al_Ga–Li_Ga(+1) has another spin within 0.1 eV, so its spin is undecided.", "Al_Ga–Li_Ga(+4) has a state in which atoms of the host have joined or left their sites to take the further holes, which isn't counted. It would lie under the less positive charges for a Fermi level below 0.13 eV.", "Li_Ga(+1) has another spin within 0.1 eV, so its spin is undecided.", "Li_Ga(+3) has a state in which atoms of the host have joined or left their sites to take the further holes, which isn't counted. It would lie under the less positive charges for a Fermi level below 0.22 eV.", "Li_Ga(+4) has a state in which atoms of the host have joined or left their sites to take the further holes, which isn't counted. It would lie under the less positive charges for a Fermi level below 0.18 eV."]}, "run_times": ["search of many r²SCAN relaxations, four at a time, in the small cell, 14 runs (72 atoms): 496 to 1,191 s each on 16 vCPUs (AMD EPYC).", "r²SCAN relaxation, in the main cell, 42 runs: 49 to 444 s each on 8 vCPUs (AMD EPYC, Intel Xeon).", "HSE06 band edges, in the primitive cell (4 atoms): 11 s on 32 vCPUs (AMD EPYC).", "r²SCAN band edges, in the primitive cell, 2 runs (4 atoms): 6 to 9 s each on 32 vCPUs (AMD EPYC).", "HSE06 relaxation, in the main cell, 25 runs: 6 to 30 s each on one H100.", "r²SCAN relaxation, in the large cell: 58 s on 32 vCPUs (AMD EPYC).", "r²SCAN relaxation, in the large cell, 4 runs: 6 to 13 s each on one H100."]}